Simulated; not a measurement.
{"formula": "Ag3Cu4F12", "space_group": "C2/m", "property": "Bader charges", "method": {"name": "r²SCAN+U (U = 3 eV on Cu), with Bader's analysis of the density", "program": "our DFT code", "known_error": "In our tests on over 100 crystals, our DFT code's and VASP's mean charges of an element differed by 0.01 e in the median, and by about 0.3 e at most, in perchlorates, where our DFT code's match a calculation with all the electrons."}, "notes": ["Sites are numbered by element in the order of the structure's list, and are given only where an element's atoms differ by 0.05 e or more.", "A Bader charge is not an oxidation state: in a salt it's usually smaller, and in an alloy it also counts how the atoms share the space.", "Our own script averages the atoms' charges, and gives any maximum of the density on a bond between two like atoms of a non-metal or metalloid to those atoms.", "Electrons between the atoms, as in an electride, count as an atom's unless the density has a maximum there.", "The remaining notes are on the crystal's structure and ground state.", "r²SCAN+U can choose the wrong magnetic order, or give one to a crystal that really has none.", "With a U, an order of the d orbitals can distort a crystal far more than it really does."], "caution": "The crystal's structure or ground state is in some doubt; see the notes after the results.", "values": {"mean_charges_e": {"Ag": 0.97, "Cu": 1.45, "F": -0.73}, "charges_of_unlike_sites_e": {"Ag1": 1.01, "Ag2": 0.83, "Ag3": 1.08}, "mean_basin_volumes_Å3": {"Ag": 16.9, "Cu": 9.0, "F": 12.8}}, "structure": {"cell": {"a": 11.233, "b": 7.587, "c": 8.033, "beta": 133.73}, "sites": [["Ag", "2a", 0, 0, 0], ["Ag", "2b", 0, 0.5, 0], ["Ag", "2c", 0, 0, 0.5], ["Cu", "4e", 0.25, 0.25, 0], ["Cu", "4f", 0.25, 0.25, 0.5], ["F", "4i", 0.2698, 0, 0.9835], ["F", "4i", 0.2957, 0, 0.5781], ["F", "8j", 0.0241, 0.2021, 0.3258], ["F", "8j", 0.1881, 0.2182, 0.1662]], "relaxed_in": "r²SCAN+U (U = 3 eV on Cu)", "starting_structure": "a calculated one from the Alexandria database"}, "ground_state": {"method": "r²SCAN+U", "program": "our DFT code", "energy_above_hull_meV_per_atom": 20, "magnetic_order": "antiferromagnetic", "kind_of_order_is_decided_in_this_method": false}, "notes_on_the_results": {"notes": ["The basins leave out 3% of the cell, where the density is under 0.001 electrons per bohr³.", "The remaining notes are on the crystal's structure and ground state.", "The crystal's relaxation began in space group Im-3 with 19 atoms in the primitive cell, and didn't keep that symmetry.", "The magnetic order is undecided, since the lowest states are too close to rank with confidence.", "The ground state's Fermi level lies less than 0.1 eV below a gap of about 1.8 eV, with 2 holes between them for every 38 atoms.", "The crystal comes out as a metal with its U, which suits insulators: a U favours moments, and an order of charges or orbitals that would open a gap can be missed."]}, "run_times": {"this_property": ["Our DFT code, r²SCAN+U single point with Bader charges (38 atoms, 180 k-points, spin-polarised): 4.2 min on 16 vCPUs (AMD EPYC)."]}}